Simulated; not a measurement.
{"formula": "CaZnGe2O6", "space_group": "C2/c", "property": "point defect", "of": {"defect": "V on Zn's site"}, "method": {"name": "HSE06 supercell at one k-point, with the atoms held where r²SCAN left them after a search in PBEsol, and corrected for its size", "program": "VASP 6.6.1, with our DFT code for the band gap and the permittivities, and pydefect 0.10.1 for the correction", "known_error": "Twelve levels of V to Ni in five semiconductors, none an oxide or halide, lay 0.2 eV too near the valence band on average and up to 0.75."}, "notes": ["Charges from +3 to −1 were calculated, in a supercell of 80 atoms whose images lie 10.2 Å apart. There, at one mean-value k-point, away from Γ, VASP relaxed 25 defect structures with PBEsol, and then, with r²SCAN, the best at each charge that the defect held. A relaxation stops, often at its first step in the second functional, once it is predicted to gain under 4 meV more in the first or 8 meV in the second, and that gain is counted. One that runs out of steps may have up to 50 meV left. The size correction (after Kumagai and Oba) uses a static permittivity of 9.9 to 10.4 by axis.", "VASP then ran HSE06 on five of the defect's structures and on the perfect cell, with the atoms held. Those are the states that were stable in r²SCAN or might become so, with any other spin that lay lowest in PBEsol but that neither of the two could hold, and the hybrid hasn't tested any other charge. The valence-band top is the perfect cell's highest level, moved by r²SCAN's step from its k-point to the true top, and the gap of 4.5 eV is HSE06's by our DFT code.", "Only the nearest neighbours are listed, so longer bonds may be left out.", "The remaining notes are on the crystal's structure and ground state.", "The gap in r²SCAN is typically 20 to 30% too narrow, by our tests."], "caution": "Some of these results are doubtful; see the notes after them.", "values": {"host_band_gap_eV": 4.5, "stable_charges": [3, 2, 1, 0], "transition_levels": [{"charges": "+3/+2", "above_valence_band_eV": 0.01, "below_conduction_band_eV": 4.5}, {"charges": "+2/+1", "above_valence_band_eV": 1.48, "below_conduction_band_eV": 3.02}, {"charges": "+1/0", "above_valence_band_eV": 3.81, "below_conduction_band_eV": 0.69}]}, "structure": {"cell": {"a": 10.173, "b": 8.958, "c": 5.434, "beta": 105.26}, "sites": [["Ca", "4e", 0, 0.1956, 0.25], ["Zn", "4e", 0, 0.5916, 0.25], ["Ge", "8f", 0.2157, 0.0986, 0.7732], ["O", "8f", 0.1085, 0.4076, 0.1343], ["O", "8f", 0.1372, 0.2631, 0.6564], ["O", "8f", 0.1413, 0.0294, 0.0153]], "relaxed_in": "r²SCAN", "starting_structure": "a measured one from the Crystallography Open Database"}, "ground_state": {"method": "r²SCAN", "program": "our DFT code", "energy_above_hull_meV_per_atom": 10, "magnetic_order": "none"}, "notes_on_the_results": {"notes": ["As the Fermi level rises through the gap, the defect's charge goes from +3 to +2, then +1, then 0. (+3/+2) lies 0.01 eV above the valence-band top and 4.50 eV below the conduction-band bottom. (+2/+1) lies 1.48 eV above the valence-band top and 3.02 eV below the conduction-band bottom. (+1/0) lies 3.81 eV above the valence-band top and 0.69 eV below the conduction-band bottom. No negative state was found to be stable in the gap.", "Counting from the valence-band top, the study from r²SCAN's energies, in the same gap, has (+3/+2) at 0.72 eV; (+2/+1) at 1.91 eV; (+1/0) at 3.82 eV.", "At a charge of +3, it has 6 O at 1.81 to 2.00 Å, where Zn had 6 O at 2.07 to 2.17 Å. At a charge of +2, with one unpaired electron and 94% of the atoms' spin on one V, it has 6 O at 1.87 to 2.04 Å, where Zn had 6 O at 2.07 to 2.17 Å. At a charge of +1, with two unpaired electrons and 96% of the atoms' spin on one V, it has 6 O at 1.95 to 2.07 Å, where Zn had 6 O at 2.07 to 2.17 Å. At a charge of 0, with three unpaired electrons and 97% of the atoms' spin on one V, it has 6 O at 2.09 to 2.14 Å, where Zn had 6 O at 2.07 to 2.17 Å.", "In HSE06 some of the charge is in a band at a charge of −1, so that state is left out.", "At a charge of +3, HSE06 leaves a force of 0.9 eV/Å, net of any in the perfect cell, on an atom, so that state might gain up to some tenths of an eV by relaxing.", "Where V has a partly filled d or f shell, its levels are less sure, since its structures and spins come from semilocal functionals, and a hybrid too can misplace such a shell. That near the valence-band top, and at so high a charge, (+3/+2) may not lie in the gap at all, given the error of the correction for the cell's size.", "HSE06 often makes so wide a gap too narrow, by a few tenths of an eV or, in the widest, by over 2 eV, so levels may lie further from one edge or both than is given, and one just inside the true gap may be missed."]}, "run_times": {"this_property": ["Our DFT code, r²SCAN single point (20 atoms, 45 k-points): 20 s on 4 vCPUs (Intel Xeon Platinum 8488C).", "Our DFT code, HSE06 single point with band energies (20 atoms, 30 k-points, bands at 1 k-point): 74 s on 16 vCPUs (Intel Xeon).", "Our DFT code, r²SCAN single point with band energies (20 atoms, 90 k-points, bands at 4 k-points): 11 s on 4 vCPUs (AMD EPYC).", "Our DFT code, r²SCAN DFPT Γ-point phonons, permittivity and Born charges with their ground state (20 atoms, 45 k-points, further k-points of its own for the field's response): 44 s on 16 vCPUs (AMD EPYC).", "pydefect, finite-size charge corrections, 30 runs: 1 to 3 s each on 4 vCPUs, summing to 61 s.", "Its runs, timed or not, include those on the perfect crystal, and the semilocal search for the defect's structures."]}}